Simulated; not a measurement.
{"formula": "Li4VBr6F", "space_group": "Cm", "property": "band gap", "method": {"name": "HSE06, without phonons or spin–orbit coupling", "program": "dft", "known_error": "In our tests on 44 magnetic insulators of 3d metals, HSE06 missed the measured gap, mostly an edge of absorption, by 0.7 eV on average, and was usually too wide."}, "notes": ["Whether the gap is direct is judged in the zone of the magnetic cell, which is twice as large as the crystal's primitive cell and folds its bands.", "Excitations within a partly filled d shell can absorb light far below this gap.", "The remaining notes are on the crystal's structure and ground state.", "r²SCAN+U+rVV10 can choose the wrong magnetic order, or give one to a crystal that really has none.", "With a U, an order of the d orbitals can distort a crystal far more than it really does."], "caution": "The crystal's structure or ground state is in some doubt; see the notes after the results.", "values": {"band_gap_eV": 2.84, "gap_type": "indirect, but nearly direct", "least_direct_gap_eV": 2.86, "sizes_of_the_largest_moments_within_atomic_spheres_μB": {"V": 1.83}}, "structure": {"cell": {"a": 12.415, "b": 7.452, "c": 7.339, "beta": 124.62}, "sites": [["Li", "2a", 0, 0, 0], ["Li", "2a", 0.1868, 0, 0.8992], ["Li", "4b", 0.281, 0.1937, 0.3319], ["V", "2a", 0.4509, 0, 0.918], ["Br", "2a", 0.2126, 0, 0.5817], ["Br", "2a", 0.6823, 0, 0.2596], ["Br", "4b", 0.3923, 0.2443, 0.0941], ["Br", "4b", 0.4971, 0.2425, 0.7229], ["F", "2a", 0.1861, 0, 0.1489]], "relaxed_in": "r²SCAN+U+rVV10 (U = 1 eV on V)", "starting_structure": "a calculated one, made by putting other elements into a structure from the Materials Project or the Crystallography Open Database and relaxing it with the learned potential PET-OMat"}, "ground_state": {"method": "r²SCAN+U+rVV10", "program": "dft", "energy_above_hull_meV_per_atom": 61, "band_gap_eV": 1.52, "magnetic_order": "antiferromagnetic", "kind_of_order_is_decided_in_this_method": false}, "notes_on_the_results": {"notes": ["The remaining notes are on the crystal's structure and ground state.", "The crystal's relaxation began in space group F-43m with 12 atoms in the primitive cell, and didn't keep that symmetry.", "The magnetic order is undecided, since the lowest states are too close to rank with confidence. The spins lie 7.2 Å or more apart and hardly couple, so they would be paramagnetic at all but the lowest temperatures.", "The gap depends on the order: in r²SCAN+U+rVV10 and on the same k-points, another state, with a net moment of 2.0 μB per formula unit, has a gap that is 0.15 eV narrower."]}, "run_times": {"this_property": ["HSE06 single point with band energies (24 atoms, 18 k-points, bands at 6 k-points, spin-polarised): 1.8 min on 32 vCPUs (Intel Xeon)."]}}